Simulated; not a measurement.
{"formula": "Ca2AgZn", "space_group": "P2_1/m", "property": "plasma frequency and Fermi velocity", "method": {"name": "r²SCAN", "program": "The DFT code and BoltzTraP2 26.3.1", "known_error": "In our tests on 28 metals, its plasma frequencies missed the measured ones by 13% in the median and were mostly too high, most of all in the magnets Fe and FeSn, at 1.7 and 2.6 times the measured."}, "notes": ["BoltzTraP2 interpolated the bands from 2050 irreducible k-points. The sums over the Fermi surface are at 300 K, without spin–orbit coupling. The plasma frequency is Drude's, unscreened. All electrons are taken to have one mean free path λ, which isn't calculated. Correlations that make electrons heavier are left out."], "structure": {"cell": {"a": 6.037, "b": 4.47, "c": 8.413, "beta": 110.62}, "sites": [["Ca", "2e", 0.2114, 0.25, 0.4282], ["Ca", "2e", 0.2128, 0.25, 0.9279], ["Ag", "2e", 0.6302, 0.25, 0.2831], ["Zn", "2e", 0.6355, 0.25, 0.7836]], "relaxed_in": "r²SCAN", "starting_structure": "a calculated one from the Alexandria database"}, "values": {"plasma_frequency_eV": 4.61, "rms_fermi_velocity_1e5_m_per_s": 5.75, "resistivity_times_mean_free_path_1e-16_ohm_m2": 14.4, "lowest_plasma_frequency_eV": 3.76, "highest_plasma_frequency_eV": 5.56, "resistivity_times_mean_free_path_along_best_axis_1e-16_ohm_m2": 10.5, "resistivity_times_mean_free_path_along_worst_axis_1e-16_ohm_m2": 19.6}, "ground_state": {"method": "r²SCAN", "program": "dft", "energy_above_hull_meV_per_atom": 12, "magnetic_order": "none"}, "notes_on_the_results": {"notes": ["The plasma frequency is 5.56 eV along b, 4.32 at 3° from c and 3.76 at 3° from the normal to the bc plane, with a root mean square of 4.61. On their own k-mesh, these sums have 0.65 states per eV and atom at the Fermi level.", "The resistivity times λ is 10.5 × 10⁻¹⁶ Ω m² along b, 16.4 at 5° from c and 19.6 at 5° from the normal to the bc plane, with a harmonic mean of 14.4."]}, "run_times": {"this_property": ["r²SCAN single point with band energies, 8 runs (8 atoms, 240 k-points): from 8 s (bands at 275 k-points) to 21 s (bands at 320 k-points) on 16 vCPUs (AMD EPYC), summing to 2.0 min.", "BoltzTraP2, band interpolation and Boltzmann transport, 4 runs (8 atoms, 6 bands): from 6 s (104 irreducible k-points) to 27 s (2,050 irreducible k-points) on 4 vCPUs (AMD EPYC), summing to 48 s.", "Together these used 35 vCPU-minutes."]}}